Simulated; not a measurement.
{"formula": "ZnSnSbP", "space_group": "Cc", "property": "surface energy and band edges", "of": {"face": "(0 0 1)", "terminations": ["half a plane of SbP, with ZnSn at 1.48 Å beneath it as cut", "half a plane of SbP, with ZnSn at 1.48 Å beneath it as cut"]}, "method": {"name": "r²SCAN+rVV10 on a slab, with HSE06 for the band edges that are marked so", "program": "dft", "known_error": "In our tests on ten faces, ionisation energies were on average 0.4 eV off in HSE06 and 0.8 in r²SCAN, and up to 1.1 and 1.7 too low (MgO), and seven faces' affinities 0.3 and 0.4 eV off on average, and up to 0.9 and 1.2; the surface energy is untested."}, "notes": ["The band edges are the crystal's own, and leave out the face's states in the gap, which either side may hold.", "The cut leaves half of one plane on each side, and a face that ends in a whole plane can have very different values.", "The cut breaks 2.8 Sn–P (2.54 to 2.55 Å), 2.8 Sn–Sb (2.79 to 2.80 Å), 2.8 Zn–P (2.36 to 2.37 Å) and 2.8 Zn–Sb (2.63 to 2.64 Å) bonds per nm², for the two new faces together.", "The slab's two sides end in the same planes, but their atoms may lie differently, so its energy and stress are their means, and any pair of numbers has one for each.", "The slab is bare and stoichiometric. A learned potential (PET-OMat) chose its cut and starting positions, from which r²SCAN+rVV10 relaxed it, with its middle held. A reconstruction may have been missed.", "The values leave out spin–orbit coupling.", "The remaining notes are on the crystal's structure and ground state.", "Without spin–orbit coupling, a narrow gap in r²SCAN+rVV10 of a compound of Sb, Te, Hg or Tl can be too wide as well as too narrow."], "caution": "Some of these results are doubtful; see the notes after them.", "values": {"mean_surface_energy_J_per_m2": 0.81, "ionisation_energy_eV": [4.85, 4.86], "electron_affinity_eV": [4.26, 4.27], "ionisation_energy_hse06_eV": [5.0, 5.01], "electron_affinity_hse06_eV": [4.06, 4.08], "empty_surface_states_below_conduction_bottom_eV": 0.3, "mean_tensile_surface_stress_averaged_over_directions_N_per_m": 1.0, "outer_atoms_move_out_from_slab_middle_A": [{"Sb": 0.14, "P": -0.04}, {"Sb": 0.17, "P": -0.03}]}, "structure": {"cell": {"a": 8.429, "b": 8.431, "c": 7.268, "beta": 125.34}, "sites": [["Zn", "4a", 0, 0.1494, 0], ["Sn", "4a", 0.0378, 0.3886, 0.5008], ["Sb", "4a", 0.1316, 0.1097, 0.7513], ["P", "4a", 0.1564, 0.3652, 0.2499]], "relaxed_in": "r²SCAN+rVV10", "starting_structure": "a calculated one from the Open Quantum Materials Database", "slab": {"atoms": 64, "thickness_A": 23.7, "surface_cell": {"a": 5.96, "b": 11.92, "gamma": 90.0}}}, "ground_state": {"method": "r²SCAN+rVV10", "program": "dft", "energy_above_hull_meV_per_atom": 24, "magnetic_order": "none"}, "notes_on_the_results": {"notes": ["Relaxing forms new Sb–P bonds of 2.59 Å.", "It moves Sn atoms by up to 1.2 Å, so the values are of a face that has rearranged, and may no longer end as it was cut.", "Another cut of this face, which the learned potential puts about as low or lower, wasn't calculated to the end or failed a check."]}, "run_times": {"this_property": ["The learned potential PET-OMat, first guess at the structure, which DFT may not use (8 atoms): 9 s on 4 vCPUs (Intel Xeon).", "The learned potential PET-OMat, screening and relaxations of candidate slabs, 5 runs (at most 128 atoms): from 41 s (1 face) to 5.3 min (14 faces) on 16 vCPUs (AMD EPYC), summing to 9.4 min.", "r²SCAN+rVV10 single point, 20 runs: from 23 s (24 atoms, 12 k-points, cell with vacuum) to 5.5 min (64 atoms, 50 k-points, cell with vacuum) on 16 vCPUs, summing to 33 min.", "r²SCAN+rVV10 single point, 15 runs: from 18 s (8 atoms, 140 k-points) to 4.0 min (48 atoms, 15 k-points, cell with vacuum) on 4 vCPUs, summing to 18 min.", "r²SCAN+rVV10 single point, 5 runs (cell with vacuum): from 4 s (48 atoms, 12 k-points) to 12 s (64 atoms, 50 k-points) on one H100 GPU, summing to 33 s.", "r²SCAN+rVV10 relaxation in a fixed cell (24 atoms, 16 k-points, cell with vacuum, 6 steps): 3.1 min on 4 vCPUs (Intel Xeon 6975P-C).", "r²SCAN+rVV10 relaxation in a fixed cell, 7 runs (cell with vacuum): from 19 s (24 atoms, 16 k-points, 5 steps) to 98 s (64 atoms, 8 k-points, 6 steps) on 16 vCPUs, summing to 7.2 min.", "r²SCAN+rVV10 relaxation in a fixed cell, 3 runs (8 k-points, cell with vacuum): from 6 s (48 atoms, 6 steps) to 7 s (64 atoms, 7 steps) on one H100 GPU, summing to 20 s.", "HSE06 single point with band energies (8 atoms, 75 k-points, bands at 4 k-points): 28 s on 16 vCPUs (AMD EPYC).", "r²SCAN+rVV10 single point with band energies, 2 runs (8 atoms, bands at 1 k-point): 12 s (75 k-points) and 14 s (100 k-points) on 4 vCPUs (Intel Xeon).", "r²SCAN+rVV10 single point with band energies, 4 runs (cell with vacuum): from 76 s (40 atoms, 16 k-points, bands at 20 k-points) to 4.9 min (64 atoms, 15 k-points, bands at 22 k-points) on 16 vCPUs (Intel Xeon), summing to 11 min.", "HSE06 single point, 5 runs (cell with vacuum): from 98 s (24 atoms, 12 k-points) to 5.2 min (48 atoms, 6 k-points) on 16 vCPUs (Intel Xeon), summing to 16 min.", "Together these used 22 vCPU-hours and 52 s of an H100.", "These runs were for 8 cuts of its faces together."]}}